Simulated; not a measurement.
{"formula": "La2NiPdGe2", "space_group": "P-6m2", "property": "orbital make-up of the electronic states", "method": {"name": "r²SCAN, with Löwdin's projections of the states", "program": "our DFT code", "known_error": "In our tests on 61 crystals, our DFT code and VASP agreed within 0.05 eV on a centre and 1 point on a share nine times in ten, but another choice of orbitals often changes a share by 10 to 60% of itself, and typically moves a centre by 0.1 eV, or by 0.3 for an early metal's d and 0.7 for a metal's p."}, "notes": ["Our DFT code projects the states on free atoms' orbitals, made orthogonal by Löwdin's method, and our own script averages over energy, so counts and shares are approximate.", "A shell's centre is the mean energy of the middle 80% of its filled states, over all its element's atoms, and its marks are the means around their 10% and 90% points. Its count includes its share of the bonds, so a formally empty shell has one too.", "Energies are from the Fermi level, and states are counted down to −12 eV, or −17 for La 5d, Ge 4s and Ge 4p. A shell may have gaps between its marks, so its centre is a mean and needn't be a level. Weight in a distant band can pull a mark far out, and the centre too.", "Densities of states are of both spins, and are converged to about 5%, except beside narrow peaks and in dips. Those at the Fermi level are averaged over about 0.1 eV, so beside a steep edge they take in its tail.", "The rest of the states lies in shells that aren't named, such as most elements' outer s, or in no orbital, as between the atoms. Most metals' empty p shells aren't projected on, so their neighbours' counts and shares take in part of that weight.", "The d shell of La is wide enough to take in part of the neighbours' states, so its weight in the filled states and at the Fermi level can be too high.", "The f shell of La is empty in the free atom, so its count is mixed in from other states, and its weight in the filled states and at the Fermi level depends much on the projection."], "structure": {"cell": {"a": 4.249, "c": 8.546}, "sites": [["La", "2g", 0, 0, 0.2431], ["Ni", "1c", "1/3", "2/3", 0], ["Pd", "1f", "2/3", "1/3", 0.5], ["Ge", "1d", "1/3", "2/3", 0.5], ["Ge", "1e", "2/3", "1/3", 0]], "relaxed_in": "r²SCAN", "starting_structure": "a calculated one from the Open Quantum Materials Database"}, "values": {"filled_shells": {"La 5d": {"electrons_per_atom": 2.0, "centre_eV": -2.17, "lower_mark_eV": -6.9, "upper_mark_eV": -0.2}, "La 4f": {"electrons_per_atom": 0.2, "centre_eV": -1.35, "lower_mark_eV": -4.2, "upper_mark_eV": -0.1}, "Ni 3d": {"electrons_per_atom": 8.9, "centre_eV": -1.52, "lower_mark_eV": -2.5, "upper_mark_eV": -0.6}, "Pd 4d": {"electrons_per_atom": 9.2, "centre_eV": -3.34, "lower_mark_eV": -4.4, "upper_mark_eV": -1.9}, "Ge 4s": {"electrons_per_atom": 1.4, "centre_eV": -8.43, "lower_mark_eV": -9.0, "upper_mark_eV": -5.1}, "Ge 4p": {"electrons_per_atom": 3.1, "centre_eV": -2.17, "lower_mark_eV": -4.3, "upper_mark_eV": -0.2}}, "states_at_the_fermi_level_per_eV_per_atom": 1.05, "mean_states_per_eV_per_atom_in_ranges_from_the_fermi_level": {"−1.5 to 0 eV": 1.12, "−0.3 to 0 eV": 1.21, "0 to 0.3 eV": 0.55, "0 to 1.5 eV": 0.59}, "shares_at_the_fermi_level_percent": {"Ge 4p": 39, "La 5d": 22, "Ni 3d": 21, "Pd 4d": 8, "La 4f": 4, "Ge 4s": 1, "the rest": 5}, "states_at_the_fermi_level_per_eV_per_atom_of_its_element": {"La 5d": 0.69, "La 4f": 0.12, "Ni 3d": 1.34, "Pd 4d": 0.48, "Ge 4s": 0.024, "Ge 4p": 1.25}}, "ground_state": {"method": "r²SCAN", "program": "our DFT code", "energy_above_hull_meV_per_atom": 34, "magnetic_order": "none"}, "notes_on_the_results": {"notes": ["Within 1.5 eV of the Fermi level the density of states, per eV and atom and averaged over about 0.1 eV, is highest (2.41) at −1.45 eV. It stays above half of that from −1.73 to −1.27 eV, which reaches beyond those 1.5 eV. Within 1.5 eV of the Fermi level it is lowest (0.37) at +0.30 eV."]}, "run_times": {"this_property": ["Our DFT code, r²SCAN single point with density of states (6 atoms, 400 k-points, 2,592-point k-mesh for the density of states): 63 s on 4 vCPUs (AMD EPYC)."]}}